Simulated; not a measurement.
{"fragment": "Mo", "formula": "Mo", "covered_by": "O*, 9 in the cell, or 8.0 a nm²", "face": "Mo(110)", "about": "Part of a network of reactions for the thermal atomic layer deposition of Mo on itself. The slab was cut from the crystal at rev-vdW-DF2's lattice (a = 3.149 Å), and is 6.7 Å thick, with its lowest 50% of atoms held. In rev-vdW-DF2's tests of this slab with Cl, CO and an adatom, a finer k-mesh than the energies' moved an energy of adsorption by up to 0.03 eV (1.5%), a wider cell (where the site was the same) by 0.02 eV (0.8%), and more held layers by 0.02 eV (0.9%), where the percentages are of those energies' mean size. ", "method": "Plane-wave PAW DFT in our DFT code. rev-vdW-DF2 made the structures and vibrations, from starts that learned potentials proposed, and r²SCAN+rVV10, optB88-vdW and RPBE are single points on those structures. optB88-vdW is close kin to rev-vdW-DF2, so their agreement shows little. RPBE has no dispersion, so it binds large fragments too weakly, to the slab and to each other. A star marks what is adsorbed. Energies are electronic, with no zero-point energy unless they say so. PET-MAD ran with D3 dispersion. The slab is Mo64, with its lowest 32 atoms held, in a cell of 1.12 nm² by 22.5 Å, with a dipole correction. Its k-mesh is 2×2 shifted for structures and 3×3 for energies, which are extrapolated from a Gaussian smearing of 0.2 eV. Each energy had a search for lower electronic states. rev-vdW-DF2's also tested for a magnet, and the other methods have spin only where it found one. In a bond or a structure the slab's atoms are marked (s) and the layer's (l), and z is from the slab's highest atom under the layer alone. Atoms count as bonded within 1.22 times the sum of their covalent radii plus 0.1 Å, and hollows of different stacking aren't told apart. Wavenumbers are with the slab held still, so by the reduced mass the stretch of a bond to one of its atoms is too low, by up to about half where that atom is much the lighter. The layer is held still too, so the stretch of a heavy atom's bond to one of its light atoms can be several times too low. The layer's copies are spectators, and whatever the equation names is added to them. Every structure has that same count, which stay whole on the slab but are arranged anew, and its energy is taken against the layer alone, as its own search arranged it, which needn't be the lowest way. What is added can squeeze the spectators into the rest of a small cell, which can cost more than on a wide face at this coverage. Only a metal atom that is added, bare or in a complex, may bond to spectators, and not if one of its ligands is their like. Any other bond to one counts as another species, and so as another step. Whether such a layer would form, or last at a process's temperature, isn't tested here.", "the_layer_alone_in_rev-vdW-DF2": {"copies_by_their_bonds": {"O to 3 Mo": 9}}, "known_errors": ["Against 9 binding energies of H, O and small molecules on Ru, Rh and Ir, derived from measurements, the mean absolute error was 0.33 eV (29% of the mean size) in rev-vdW-DF2, 0.49 (43%) in r²SCAN+rVV10, 0.33 (29%) in optB88-vdW and 0.29 (25%) in RPBE. In rev-vdW-DF2, all of them were too strong. RPBE's error is mostly that of NH₃ and two alkanes, which it binds too weakly or not at all. In rev-vdW-DF2, 7 differences between them of over 0.2 eV (0.61 on average) were 25% off, and 100% had the right sign. So rev-vdW-DF2 missed our pass mark (0.2 eV and 25%, with differences under 50% off and 85% right in sign). Trends between faces are barely tested. No measured case had a halogen, a precursor or a large ligand, or was on Mo or a compound.", "That check is of clean faces. Among spectators only two values were checked, water's binding among O on Ru and CO's barrier to burning among O on Rh (with 0.44 of a layer, against the measured 0.5), and the mean absolute error was 0.18 eV (20% of the mean size) in rev-vdW-DF2, 0.33 (37%) in r²SCAN+rVV10, 0.18 (21%) in optB88-vdW and 0.27 (30%) in RPBE. These are too few for a pass.", "A lower arrangement may exist. A fragment that is no step's reactant has seldom had such a start.", "Of 161 random states and tops on covered faces, a search twice as long from another seed found one lower by over 0.1 eV for 29 (18%), by 1.12 eV at most, and only a higher one for 25. It found one for 1 of the 2 that had none.", "In 14 random cases with no spin in the narrower cells, VASP's r²SCAN+rVV10 gave the saddles' heights over their two ends within 0.008 eV of this program's on average (1.0% of their mean size), and 0.04 eV at worst."], "search": "The learned potential PET-MAD relaxed 72 starts, and then 32 changes to the lowest. Another learned potential relaxed the lowest again. DFT relaxed 2 of the proposed structures.", "reaction": "Mo(solid) → Mo*", "its_energy_eV": {"covered": {"rev-vdW-DF2": 1.86, "r²SCAN+rVV10": 1.97, "optB88-vdW": 1.8, "RPBE": 1.93, "range": "0.17 eV, 9% of their mean size (0.17 eV without RPBE)", "signs": "agree"}, "clean": {"rev-vdW-DF2": 1.12, "r²SCAN+rVV10": 1.18, "optB88-vdW": 1.03, "RPBE": 0.99}}, "rise_from_the_clean_face_eV": {"rev-vdW-DF2": 0.74, "r²SCAN+rVV10": 0.79, "optB88-vdW": 0.78, "RPBE": 0.94, "range": "0.20 eV, 25% of their mean size (0.05 eV without RPBE)", "signs": "agree"}, "in_rev-vdW-DF2": {"bonded": "Mo to 4 Mo; Mo to a spectator's O (×2)", "bonded_on_the_clean_face": "Mo to 4 Mo", "bonds_to_the_slab_Å": {"Mo1–Mo(s)": [2.42, 2.45, 2.68, 2.71]}, "bader_charge_e": 0.5, "work_function_eV": {"the_layer_alone": 5.43, "with_it": 4.9}, "wavenumbers_cm-1": "144 188 235", "to_the_nearest_spectators_Å": ["Mo1–O(l) 2.17", "Mo1–O(l) 2.19", "Mo1–O(l) 3.46"], "structure_Å": "Mo1 0.00 0.00 1.52; Mo(s) -0.86 -1.56 -0.13; Mo(s) -1.78 1.14 -0.18; Mo(s) 1.78 -1.28 -0.02; Mo(s) 0.97 1.33 -0.30; O(l) 2.11 0.43 1.21; O(l) -2.11 -0.47 1.22; O(l) -1.26 -3.19 1.03"}, "run_times": ["a search for a fragment's layers with the learned potential PET-MAD (89 atoms): 1,288 s on 16 vCPUs (AMD EPYC).", "anneals by molecular dynamics, and relaxations with a learned potential, and not DFT (73 atoms): 126 s on one shared H100.", "relaxations with a learned potential, and not DFT, 2 runs (73 to 74 atoms): 1 s each on one shared H100.", "rev-vdW-DF2 relaxation of a slab in our DFT code, 6 runs (73 to 74 atoms): 36 to 320 s each on 16 vCPUs (AMD EPYC, Intel Xeon).", "rev-vdW-DF2 single point on a slab in our DFT code, with a search for lower electronic states, 3 runs (73 to 74 atoms): 18 to 249 s each on 16 vCPUs (AMD EPYC).", "a search for a fragment's poses with the learned potential PET-MAD (65 atoms): 32 s on 16 vCPUs (AMD EPYC).", "a search for a fragment's poses among spectators with the learned potential PET-MAD (74 atoms): 190 s on 16 vCPUs (AMD EPYC).", "r²SCAN+rVV10 single point on a slab in our DFT code, with a search for lower electronic states, 2 runs (73 to 74 atoms): 95 to 151 s each on 16 vCPUs (AMD EPYC).", "optB88-vdW single point on a slab in our DFT code, with a search for lower electronic states, 2 runs (73 to 74 atoms): 36 to 58 s each on 16 vCPUs (AMD EPYC).", "RPBE single point on a slab in our DFT code, with a search for lower electronic states, 2 runs (73 to 74 atoms): 32 to 39 s each on 16 vCPUs (AMD EPYC).", "rev-vdW-DF2 force constants of an adsorbate by finite differences in our DFT code (74 atoms): 97 s on 16 vCPUs (AMD EPYC)."]}